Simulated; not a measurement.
{"formula": "Ag3Co(CN)6", "space_group": "P-31m", "property": "band gap", "method": {"name": "HSE06, without phonons or spin–orbit coupling, but for the values that name the coupling", "program": "dft", "known_error": "In our tests on eight compounds of Cr, Fe, Co or Ni without moments, HSE06's gap was always wider than the measured one, by 0.5 to 2.3 eV, about as much as it lay above plain r²SCAN's."}, "notes": ["If this gap lies between the filled and the empty d levels of Co, HSE06 may overstate it, since in pyrite it sets such levels over 1 eV farther apart than GW does (Zhang and Jiang, 2021, Front. Chem. 9, 747972)."], "caution": "The crystal's structure or ground state is in some doubt; see the notes after the results.", "structure": {"cell": {"a": 6.658, "c": 7.411}, "sites": [["Ag", "3f", 0.5, 0, 0], ["Co", "1b", 0, 0, 0.5], ["C", "6k", 0.2218, 0, 0.3462], ["N", "6k", 0.3455, 0, 0.2366]], "relaxed_in": "r²SCAN", "starting_structure": "a calculated one from the Materials Project"}, "values": {"band_gap_eV": 4.86, "gap_type": "indirect", "valence_top_at": "A", "conduction_bottom_at": "Γ", "least_direct_gap_eV": 4.98, "least_direct_gap_at": "Γ", "band_gap_with_spin_orbit_eV": 4.81}, "ground_state": {"method": "r²SCAN", "program": "dft", "energy_above_hull_meV_per_atom": 370, "band_gap_eV": 3.49, "magnetic_order": "none"}, "notes_on_the_results": {"notes": ["The gap with spin–orbit coupling is HSE06's, less the 0.05 eV that the coupling takes from the gap in r²SCAN on this structure.", "The remaining notes are on the crystal's structure and ground state.", "The crystal's relaxation moved far from the starting structure."]}, "run_times": {"this_property": ["HSE06 single point with band energies (16 atoms, 3×3×3 k-mesh, bands at 3 k-points): 18 s on 16 vCPUs (AMD EPYC).", "r²SCAN+SOC single point with band energies (16 atoms, 48 k-points, with a search for the band edges over many further k-points): 10 s on 16 vCPUs (AMD EPYC).", "Together these used 7.5 vCPU-minutes.", "Of these, the runs added for a study of the band edges with spin–orbit coupling (methods run: r²SCAN+SOC) used 2.7 vCPU-minutes.", "A calculation may also rest on runs that weren't added for it."]}}